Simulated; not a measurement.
{"formula": "C16H20N2O8", "space_group": "P-1", "property": "relaxed structure and formation energy", "method": {"name": "r²SCAN+rVV10", "program": "dft", "known_error": "On molecular and organic crystals with hydrogen in our tests, none with a Hubbard U, it put 14 formation energies 0.1 eV per atom below their measured enthalpies, and made volumes 5% too small, on average. Its competing phases and elements may have used any of our builds. Put on one zero, their energies agreed within 0.13 meV per atom in nine of ten, but about one magnetic run in fifty ended in another state."}, "notes": ["The hull is built from a list of measured and predicted phases of these elements, in the same method. Most of those were relaxed by a learned potential and then loosely by DFT, which in a few left the potential's cell as it was.", "The formation energy leaves out zero-point energy, which matters with so much hydrogen.", "The cohesive energy is relative to free atoms, and not to free molecules.", "An organic compound can lie far above the hull and still keep, since its bonds change only over high barriers.", "The groups are judged by their atoms' distances, and leave out bonds to metals.", "A label such as C1 counts that element's sites, in the structure's order.", "The formation energy is relative to graphite, H₂ molecules, O₂ molecules and N₂ molecules.", "Our list of phases has no other structure of this formula, so none was compared.", "In a crystal of molecules, the gap in r²SCAN+rVV10 was typically 35 to 45% narrower than by G₀W₀ in our tests."], "values": {"formation_energy_eV_per_atom": -0.374, "energy_above_hull_meV_per_atom": 235, "cohesive_energy_eV_per_atom": 4.77, "band_gap_eV": 2.01, "gap_is_direct": false, "least_direct_gap_eV": 2.15, "density_g_per_cm3": 1.58, "volume_Å3_per_atom": 8.41, "magnetic_order": "none", "covalent_groups_of_non_metals_per_formula_unit": {"C16H16N2O6": 1, "H2O": 2}, "dimensions_of_bonding": 0, "is_polar": false, "nearest_neighbours_Å": {"H–O": 0.97, "C–H": 1.08, "C–N": 1.3, "C–O": 1.35, "C–C": 1.38}, "neighbours": {"C1": "3 C (2 at 1.40 and 1 at 1.44 Å)", "C2 and C3": "1 H at 1.08 Å and 2 C at 1.38 to 1.40 Å (C–C–C 120°)", "C4": "1 H at 1.09 Å, 1 N at 1.30 Å and 1 C at 1.44 Å (N–C–C 124°)", "C5, C7 and C8": "1 O at 1.35 to 1.36 Å and 2 C at 1.38 to 1.40 Å", "C6": "3 H at 1.09 Å and 1 O at 1.44 Å", "H1, H4, H6, H8, H9 and H10": "1 C at 1.08 to 1.09 Å", "H2": "1 O at 0.97 Å, facing 1 O at 2.09 Å (O–H···O 133°)", "H3": "1 O at 0.99 Å, facing 1 N at 1.82 Å (O–H···N 167°)", "H5": "1 O at 1.00 Å, facing 1 O at 1.58 Å (O–H···O 174°)", "H7": "1 O at 0.97 Å, facing 1 O at 1.86 Å (O–H···O 163°)", "O1": "2 H at 0.97 and 0.99 Å (105° apart)", "O2 and O4": "1 H at 0.97 to 1.00 Å and 1 C at 1.35 Å", "O3": "2 C at 1.36 and 1.44 Å (116° apart)", "N": "1 C at 1.30 Å and 1 N at 1.38 Å (C–N–N 113°)"}, "lowest_mixture_of_other_formulas": [{"formula": "C", "share_of_atoms": 0.337}, {"formula": "H2O", "space_group": "R-3", "share_of_atoms": 0.326, "formation_energy_eV_per_atom": -1.067, "structure_is_from": "the Materials Project"}, {"formula": "(NH4)2CO3·H2O", "space_group": "Pnma", "share_of_atoms": 0.185, "formation_energy_eV_per_atom": -0.855, "structure_is_from": "OQMD"}, {"formula": "NH3·H2O", "space_group": "Pbca", "share_of_atoms": 0.152, "formation_energy_eV_per_atom": -0.675}], "energy_above_that_mixture_meV_per_atom": 235}, "measured": ["Measured at an unlisted temperature: a = 4.902 Å, b = 8.736 Å, c = 10.524 Å, α = 104.66°, β = 103.05° and γ = 100.87° (Inorganic Chemistry, 2005; COD 4309478). The relaxed volume is 5.7% smaller. In the measured cell, the relaxed fractional coordinates put every atom but H within 0.19 Å of its measured place, and every H within 0.25 Å. A measured place of H is often rough, above all where it was found with X-rays, which hardly see H and put it too near the atom that it is bonded to.", "Measured: volume 8.92 Å³/atom (293 K, diffraction)."], "structure": {"cell": {"a": 4.736, "b": 8.569, "c": 10.348, "alpha": 103.1, "beta": 101, "gamma": 102.34}, "sites": [["C", "2i", 0.0036, 0.1938, 0.3453], ["C", "2i", 0.0474, 0.9765, 0.6662], ["C", "2i", 0.206, 0.7486, 0.7331], ["C", "2i", 0.2801, 0.3021, 0.436], ["C", "2i", 0.3056, 0.0888, 0.7541], ["C", "2i", 0.3778, 0.353, 0.1015], ["C", "2i", 0.4633, 0.861, 0.8207], ["C", "2i", 0.4829, 0.9686, 0.1695], ["H", "2i", 0.1157, 0.9776, 0.3922], ["H", "2i", 0.1031, 0.9081, 0.0397], ["H", "2i", 0.1736, 0.5916, 0.3735], ["H", "2i", 0.1644, 0.6177, 0.7258], ["H", "2i", 0.1877, 0.287, 0.7311], ["H", "2i", 0.1881, 0.3642, 0.0301], ["H", "2i", 0.2643, 0.6855, 0.2694], ["H", "2i", 0.3966, 0.4274, 0.2048], ["H", "2i", 0.4305, 0.2426, 0.4882], ["H", "2i", 0.418, 0.608, 0.9306], ["O", "2i", 0.1098, 0.664, 0.3181], ["O", "2i", 0.2341, 0.8548, 0.087], ["O", "2i", 0.3207, 0.1802, 0.0969], ["O", "2i", 0.3696, 0.2552, 0.7715], ["N", "2i", 0.3597, 0.4618, 0.4562]], "relaxed_in": "r²SCAN+rVV10", "before_relaxation": {"source": "a measured one from the Crystallography Open Database", "space_group": "P-1", "cell": {"a": 4.902, "b": 8.736, "c": 10.524, "alpha": 104.66, "beta": 103.05, "gamma": 100.87}, "sites": [["C", "2i", 0.0055, 0.1992, 0.3434], ["C", "2i", 0.0455, 0.9665, 0.6623], ["C", "2i", 0.199, 0.747, 0.7348], ["C", "2i", 0.2842, 0.3067, 0.435], ["C", "2i", 0.3072, 0.0764, 0.7472], ["C", "2i", 0.3793, 0.347, 0.0939], ["C", "2i", 0.459, 0.8572, 0.8203], ["C", "2i", 0.4883, 0.9771, 0.1762], ["H", "2i", 0.0935, 0.9975, 0.3899], ["H", "2i", 0.141, 0.922, 0.056], ["H", "2i", 0.158, 0.598, 0.354], ["H", "2i", 0.1633, 0.6372, 0.7304], ["H", "2i", 0.205, 0.279, 0.732], ["H", "2i", 0.2149, 0.3605, 0.0324], ["H", "2i", 0.23, 0.679, 0.27], ["H", "2i", 0.4121, 0.4194, 0.1845], ["H", "2i", 0.4141, 0.2607, 0.4817], ["H", "2i", 0.4523, 0.6275, 0.9367], ["O", "2i", 0.0974, 0.6621, 0.3072], ["O", "2i", 0.2346, 0.864, 0.0946], ["O", "2i", 0.3242, 0.1798, 0.0963], ["O", "2i", 0.3719, 0.2398, 0.7566], ["N", "2i", 0.3583, 0.4627, 0.454]]}}, "notes_on_the_results": {"notes": ["DFT reaches this structure both by itself and after a learned potential has taken the relaxation's first steps. No distortion of lower symmetry was looked for, except any that an order of spins or orbitals brings, so the crystal may be unstable against one.", "Its volume ends 6% smaller than in the measured structure from which it began. The calculation leaves out thermal and zero-point expansion.", "The strongest bonds, judged by their lengths, form separate C₁₆H₁₆O₆N₂ and H₂O groups, and the shortest contact between those is H–O at 1.58 Å. Between atoms other than H it is O–O at 2.58 Å.", "No moments survive from a start with parallel spins.", "The band gap is indirect, from a point near k = (0.4, 0.13, 0.1) to the zone-boundary point k = (0, 0, 0.5). The least direct gap lies at a point near k = (0.07, −0.21, 0.18). Here k is in the reciprocal axes of the conventional cell."]}, "run_times": {"relaxation_and_ground_state": ["The learned potential PET-MAD, first guess at the structure, which DFT may not use (46 atoms): 41 s on 4 vCPUs (AMD EPYC).", "r²SCAN+rVV10 single point, 2 runs (46 atoms, spin-polarised): 10 s (24 k-points) and 10 s (30 k-points) on 16 vCPUs (AMD EPYC).", "r²SCAN+rVV10 relaxation, 4 runs (46 atoms): from 11 s (30 k-points, 2 steps) to 85 s (24 k-points, 15 steps) on 16 vCPUs, summing to 2.2 min.", "r²SCAN+rVV10 single point with band energies, 2 runs (46 atoms, 30 k-points): 16 s (bands at 59 k-points) and 17 s (bands at 109 k-points) on 16 vCPUs (AMD EPYC).", "Together these used 52 vCPU-minutes."]}}